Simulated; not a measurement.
{"formula": "Mn2(PO4)Cl", "space_group": "Pna2_1", "property": "effective masses", "method": {"name": "r²SCAN+U without spin–orbit coupling or phonons, as the bare bands' conductivity masses, averaged over each edge's carriers at 300 K", "program": "The DFT code and BoltzTraP2 26.3.1"}, "notes": ["A carrier's mass is the harmonic mean over directions.", "The distance to the next band is the least at one k-point, among the states within 0.1 eV of the edge.", "The moments are held in their order, which a real crystal may have lost at 300 K. Another order, even of nearly the same energy, can halve or double a heavy mass.", "These masses can depend strongly on the U, and with the same U two codes differed by a quarter in one of our tests. Real carriers in such a crystal may hop as small polarons, which are left out.", "Coordinates of k are in the reciprocal axes of the conventional cell.", "The remaining notes are on the crystal's structure and ground state.", "In our tests on oxides of divalent Mn or Ni, the gap in r²SCAN with a U was mostly too narrow, by up to 1.8 eV.", "r²SCAN+U can choose the wrong magnetic order, or give one to a crystal that really has none."], "caution": "Some of these results are doubtful; see the notes after them.", "structure": {"cell": {"a": 11.416, "b": 8.097, "c": 4.916}, "sites": [["Mn", "4a", 0.1201, 0.1043, 0], ["Mn", "4a", 0.1241, 0.6539, 0.0039], ["P", "4a", 0.1637, 0.878, 0.4544], ["O", "4a", 0.0444, 0.8756, 0.3015], ["O", "4a", 0.1494, 0.8782, 0.7645], ["O", "4a", 0.2258, 0.0358, 0.355], ["O", "4a", 0.2287, 0.7227, 0.3544], ["Cl", "4a", 0.066, 0.3788, 0.2637]], "relaxed_in": "r²SCAN+U (U = 1.7 eV on Mn)", "starting_structure": "a measured one from the Crystallography Open Database"}, "values": {"electron_mass_mₑ": 0.46, "electron_masses_by_direction_mₑ": {"along b": 0.45, "along c": 0.47, "along a": 0.48}, "electron_density_of_states_mass_mₑ": 0.46, "effective_density_of_conduction_states_at_300_K_per_cm3": 7.8e+18, "conduction_bottom_at": "Γ", "distance_to_the_next_conduction_band_of_its_spin_eV": 0.63, "hole_mass_mₑ": 22, "hole_masses_by_direction_mₑ": {"along b": 16, "along a": 27, "along c": 28}, "hole_density_of_states_mass_mₑ": 14, "effective_density_of_valence_states_at_300_K_per_cm3": 1.3e+21, "valence_top_at": "zone-boundary point k = (0, 0.5, 0.5)", "distance_to_the_next_valence_band_of_its_spin_eV": 0.0}, "ground_state": {"method": "r²SCAN+U", "program": "dft", "energy_above_hull_meV_per_atom": 0, "magnetic_order": "antiferromagnetic"}, "notes_on_the_results": {"notes": ["HSE06 puts the valence top at Γ, so the holes' masses may differ from these."], "on_the_method": {"known_error": "We have no test on magnets or on bands as narrow as its holes', whose masses depend strongly on the functional and the U, and whose real carriers often hop as small polarons."}}, "run_times": {"this_property": ["r²SCAN+U single point with band energies, 6 runs (32 atoms, 96 k-points, spin-polarised): from 84 s (bands at 42 k-points) to 4.6 min (bands at 320 k-points) on 16 vCPUs (AMD EPYC), summing to 18 min.", "BoltzTraP2, band interpolation and Boltzmann transport (32 atoms, 14 bands, 474 irreducible k-points): 14 s on 4 vCPUs (AMD EPYC).", "Together these used 4.8 vCPU-hours."]}}